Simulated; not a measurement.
{"formula": "Y2O3", "space_group": "P-3m1", "property": "point defect", "of": {"defect": "Cl on O's site", "site": ["O", "1a", 0, 0, 0]}, "method": {"name": "HSE06 supercell at one k-point, with the atoms held where r²SCAN left them after a search in PBEsol, and corrected for its size", "program": "VASP 6.6.1, with our DFT code for the band gap and the permittivities, and pydefect 0.10.1 for the correction", "known_error": "Twenty donors' levels were 0.13 eV from measured ones on average, but the eight deeper than 0.1 eV were 0.3 off and the worst 1.2."}, "notes": ["Charges from +1 to −1 were calculated, in a supercell of 70 atoms whose images lie 9.7 Å apart. There, at one mean-value k-point, away from Γ, VASP relaxed eleven defect structures with PBEsol, and then, with r²SCAN, the best at each charge that the defect held. A relaxation stops, often at its first step in the second functional, once it is predicted to gain under 4 meV more in the first or 8 meV in the second, and that gain is counted. One that runs out of steps may have up to 50 meV left. The size correction (after Kumagai and Oba) uses a static permittivity of 18.7 to 19.1 by axis. Of two sites it is on the one that is lowest at a charge of +1, by 1.46 eV in PBEsol. Its other charges were started only there, and on another site its levels may differ.", "Only the nearest neighbours are listed, so longer bonds may be left out.", "The remaining notes are on the crystal's structure and ground state.", "The gap in r²SCAN is typically 20 to 30% too narrow, by our tests."], "caution": "Some of these results are doubtful; see the notes after them.", "values": {"host_band_gap_eV": 5.75, "stable_charges": null, "transition_levels": [{"charges": "+1/-1", "above_valence_band_eV": null, "below_conduction_band_eV": null}]}, "structure": {"cell": {"a": 3.656, "c": 5.847}, "sites": [["Y", "2d", "1/3", "2/3", 0.2492], ["O", "1a", 0, 0, 0], ["O", "2d", "1/3", "2/3", 0.6467]], "relaxed_in": "r²SCAN", "starting_structure": "a calculated one from the Open Quantum Materials Database"}, "ground_state": {"method": "r²SCAN", "program": "our DFT code", "energy_above_hull_meV_per_atom": 55, "magnetic_order": "none"}, "notes_on_the_results": {"notes": ["VASP then ran HSE06 on two of the defect's structures and on the perfect cell, with the atoms held. Those are the states that were stable in r²SCAN or might become so, and the hybrid hasn't tested any other charge. The valence-band top is the perfect cell's highest level, moved by r²SCAN's step from its k-point to the true top, and the gap of 5.7 eV is HSE06's by our DFT code.", "As the Fermi level rises through the gap, the defect's charge seems to go from +1 to −1. (+1/−1) isn't settled: at a charge of 0, the search for a trapped electron found only one that has at most a quarter of its orbital on any one atom, and whose depth this method can't give. Such a carrier can still be a small polaron that one atom shares with its neighbours. By r²SCAN or r²SCAN+rVV10, with the self-interaction taken out, most that we examined had over two thirds of their orbital on seven atoms. Whatever that state's energy, the charges +1 and −1 cross 5.33 eV above the valence-band top and 0.41 eV below the conduction-band bottom, so the donor level is at least that deep. The charge of −1 may not be stable at all, since the state at a charge of 0 may lie lower.", "Counting from the valence-band top, the study from r²SCAN's energies, in the same gap, has (+1/−1) unsettled at 5.31 eV. Not all of that study's levels are settled.", "At a charge of +1, it has 6 Y at 2.72 to 2.75 Å and 6 O at 2.94 to 2.97 Å, where O had 6 Y at 2.56 Å and 6 O at 2.95 Å. At a charge of −1, it has 6 Y at 2.73 to 2.77 Å and 6 O at 2.84 to 3.01 Å, where O had 6 Y at 2.56 Å and 6 O at 2.95 Å.", "HSE06 often makes so wide a gap too narrow, by a few tenths of an eV or, in the widest, by over 2 eV, so levels may lie further from one edge or both than is given, and one just inside the true gap may be missed.", "The remaining notes are on the crystal's structure and ground state.", "The crystal lies 55 meV per atom above another structure of this formula, a measured one (COD 1513300) in space group Ia-3."]}, "run_times": {"this_property": ["Our DFT code, r²SCAN single point (5 atoms, 196 k-points): 2 s on 4 vCPUs (AMD EPYC 9R45).", "Our DFT code, HSE06 single point with band energies (5 atoms, 100 k-points, bands at 2 k-points): 12 s on 16 vCPUs (AMD EPYC).", "Our DFT code, r²SCAN single point with band energies (5 atoms, 320 k-points, bands at 4 k-points): 6 s on 4 vCPUs (AMD EPYC).", "Our DFT code, r²SCAN DFPT Γ-point phonons, permittivity and Born charges with their ground state (5 atoms, 196 k-points, further k-points of its own for the field's response): 24 s on 4 vCPUs (Intel Xeon Platinum 8175M).", "pydefect, finite-size charge corrections, 17 runs: 2 to 3 s each on 4 vCPUs, summing to 43 s.", "Its runs, timed or not, include those on the perfect crystal, and the semilocal search for the defect's structures."]}}